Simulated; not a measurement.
{"formula": "RbScCl4", "space_group": "Pbcn", "property": "electric field gradients and quadrupole couplings", "method": {"name": "r²SCAN+rVV10", "program": "dft", "known_error": "In our tests on 74 crystals, 83 quadrupole couplings of various elements lay typically 10% from the measured ones, and within 25% four times in five, though small ones can be far off."}, "notes": ["The gradients are for atoms at rest. Vzz is the tensor's principal value of largest size. A coupling is the size of eQVzz/h, for the isotope's tabulated quadrupole moment Q (Stone, IAEA, INDC(NDS)-0833, 2021). A site's number counts its element's sites in the structure's order.", "The remaining notes are on the crystal's structure and ground state.", "The gap of a halide in r²SCAN+rVV10 is typically 25 to 35% too narrow, by our tests."], "caution": "Some of these results are doubtful; see the notes after them.", "values": {"sites": {"Rb": {"Vzz_1e21_V_per_m2": 2.17, "asymmetry": 0.9, "isotope": "87Rb", "quadrupole_coupling_size_MHz": 7.01, "highest_NQR_line_MHz": 3.95}, "Sc": {"Vzz_1e21_V_per_m2": 1.48, "asymmetry": 0.2, "isotope": "45Sc", "quadrupole_coupling_size_MHz": 7.88, "highest_NQR_line_MHz": 1.68}, "Cl1": {"Vzz_1e21_V_per_m2": -5.37, "asymmetry": 0.42, "Vzz_axis": "at 89° to its shortest bond (to Sc)", "isotope": "35Cl", "quadrupole_coupling_size_MHz": 10.6, "highest_NQR_line_MHz": 5.46}, "Cl2": {"Vzz_1e21_V_per_m2": 4.78, "asymmetry": 0.18, "Vzz_axis": "towards a neighbouring Sc", "isotope": "35Cl", "quadrupole_coupling_size_MHz": 9.45, "highest_NQR_line_MHz": 4.75}}}, "structure": {"cell": {"a": 7.251, "b": 16.755, "c": 6.404}, "sites": [["Rb", "4c", 0, 0.1703, 0.25], ["Sc", "4c", 0, 0.4338, 0.25], ["Cl", "8d", 0.189, 0.4546, 0.5752], ["Cl", "8d", 0.2171, 0.3351, 0.1349]], "relaxed_in": "r²SCAN+rVV10", "starting_structure": "a guess, made by putting other elements into another crystal's structure, and relaxing or resizing it with learned potentials"}, "ground_state": {"method": "r²SCAN+rVV10", "program": "dft", "energy_above_hull_meV_per_atom": 39, "magnetic_order": "none"}, "notes_on_the_results": {"notes": ["By Löwdin's projections, Cl1's p orbital along the axis of Vzz holds 1.90 electrons, and the two across it 1.81 each on average; Cl2's p orbital along the axis of Vzz holds 1.79 electrons, and the two across it 1.90 each on average. These counts move charge from anions to cations, so they compare only between sites with like neighbours, and to about 0.03 electron. In our tests an imbalance of under 0.2 electron followed the gradient poorly.", "Where the asymmetry is near 1, Vzz's sign and axis say little."]}, "run_times": {"this_property": ["r²SCAN+rVV10 single point with electric field gradients (24 atoms, 60 k-points): 10 s on 16 vCPUs (AMD EPYC).", "r²SCAN+rVV10 single point (24 atoms, 60 k-points): 23 s on 16 vCPUs (Intel Xeon).", "Together these used 8.8 vCPU-minutes."]}}